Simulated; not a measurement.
{"case": "H as an interstitial at the interface of Er₃Si₅(0001) on Si(111)", "method": "The results below are calculated by density functional theory, and not measured. Each follows the name of its functional. The learned potential PET-MAD relaxed 187 starting structures. From its lowest, the roomiest holes, forms found in other regions and displacements of the best, r²SCAN in our DFT code (PAW, 500 eV, Gaussian smearing of 0.1 eV) relaxed 28 to 0.02 eV/Å on a shifted 3×2 k-mesh, and gave the listed sites' values on 6×4. The slab has a dipole correction. Its two ends are held, at the distance that PET-MAD's relaxation or else the clean cell gave, unless r²SCAN's stress across it was over 0.3 GPa and so reset that. HSE06, also in our DFT code, ran on the whole cell at r²SCAN's structures. Its value is its difference from r²SCAN on 2×1, added to r²SCAN's. Band edges are the bulk crystal's in the same functional, placed in the cell by the potential at its atoms. For the lower density, only each region's lowest site, and any undistorted rival of a distorted one, were relaxed again by r²SCAN in a wider cell, with spin where they had it and values on 3×3. The meshes leave a change of under about 0.03 eV between the densities unresolved. Er is trivalent, with its 4f shell in the core, and PET-MAD was given Y in its place. A site has spin only where a moment is given. Nothing has spin–orbit coupling.", "check_against_measurements": "This method failed its check against measurements: r²SCAN missed 14 segregation and partition energies at silicides and germanides by 0.46 eV (root mean square), against 0.28 eV for guessing zero, though nearly all of those rest on one study each and about half weren't at equilibrium. Its shifts at the lowest site missed 22 measured changes in the effective barrier, mostly at unknown densities of dopant, by 0.26 eV, against 0.29 eV for guessing no change, and had the right sign for only 11 of the 15 that were 0.1 eV or more. No measurement tested the segregation energy from the semiconductor's interior, which site is lowest, the barriers themselves, or any value in HSE06 or at the lower density.", "numerical_checks": "In 24 cases at contacts, r²SCAN single points in VASP came within 0.08 eV of our DFT code's for one segregation energy each and any shift, and a finer k-mesh moved those by up to 0.04 eV. A longer search found no lower site for that energy but for a form of Se in Si that only a dense sheet can take. A slab thinner by a fifth moved four dopants' energies at one contact by up to 0.07 eV from the semiconductor's interior and 0.13 eV from the metal's.", "limits": "This is one ordered interface at 0 K, with one dopant atom in each cell. It has no steps, dislocations, vacancies, clusters or second phases, which can dominate a real sample, and nothing tests whether so much of the dopant would dissolve.", "interface": "Calculated figures here are r²SCAN's, unless another method is named. Er₃Si₅ (AlB₂ type with ordered vacancies, space group P-62m, with a = 6.52 and c = 4.12 Å before straining) is laid with its (0001) face on Si(111), and its [−1 0 1 0] direction along the semiconductor's [1 0 −1]. The semiconductor has r²SCAN's own lattice, and the contact is strained to fit it, by +2.2% both along that direction and across it. This orientation was picked because it fits a small cell, and needn't be the one in which a real film grows. The Si ends in a plane of 6 Si. The next plane has 6 Er, and the one over it 10 Si. The bonds from the semiconductor to the contact, up to 1.2 times the sum of the covalent radii, are 24 Si–Er of 2.98 to 3.06 Å. The slab has 29 Å of the semiconductor under 14 Å of the contact. The contact's far face is held on the strained crystal's sites, and is bare. Hydrogen closes every bond of the semiconductor's far face. The learned potential PET-MAD searched over where each crystal ends and how the two lie, with single atoms of Er and Si added or removed, and r²SCAN relaxed 4 of its lowest structures. The lowest of those was taken. Short anneals with that potential then found no lower arrangement of the same atoms. Er has its 4f shell in the core, and in that search the learned potential treated it as yttrium. The search may have missed a lower structure, and kept only abrupt ones, so any mixing or further reaction of the two crystals is left out. The structure wasn't compared with a measured one.", "definitions": "The segregation energy is that of the cell with H on the lowest site found at the interface, less that with it on the lowest found in one side's interior, both as an interstitial. It is negative where the dopant prefers the interface, which reaches from about 3.1 Å under the boundary to 4.0 Å over it. The boundary is the height at which Si, below, meets Er₃Si₅. The energies in sites count from that lowest site at the interface. Every cell is neutral and has one dopant, so in an interior too the dopants form a sheet. Its carriers can pass to the other side, 1 to 2 nm away, so that reference isn't a bulk crystal's at a set Fermi level. The shift is the doped cell's barrier for electrons less the clean cell's, from the electrostatic potential at the deep atoms of each side, so that it includes any band bending in the first 1 to 2 nm. The barrier for holes changes by as much the other way. A barrier lies between the Fermi level and a band edge of bulk Si, and is negative where the Fermi level is in that band. H was also tried in place of Er or Si, with DFT only where the potential put that near the lowest. Sites that replace different atoms are compared at the chemical potentials that the crystals Si and Er₃Si₅ set.", "warnings": ["HSE06 had a coarse k-mesh here, on which other contacts' shifts were up to about 0.1 eV off.", "Some of these results are doubtful; see the notes after them."], "dopant_density_in_1e14_per_cm2": 1.3, "segregation_energy_eV": {"from the interior of Si": {"r2SCAN": -2.54, "HSE06": -2.67}, "from the interior of Er₃Si₅": {"r2SCAN": -0.64, "HSE06": -0.68}}, "electron_barrier_shift_eV": {"r2SCAN": -0.01, "HSE06": 0.0}, "lowest_site_at_the_interface": {"relaxed_in": "r2SCAN", "place": "the interface", "sort": "as an interstitial", "height_over_the_boundary_A": 0.8, "neighbours": "3 Er at 2.16 Å"}, "partition_energy_eV": {"inside Er₃Si₅ less inside Si": {"r2SCAN": -1.9, "HSE06": -1.99}}, "barriers_eV": {"r2SCAN": {"clean": {"for electrons": 0.1, "for holes": 0.68}, "doped": {"for electrons": 0.09, "for holes": 0.69}}, "HSE06": {"clean": {"for electrons": 0.18, "for holes": 0.97}, "doped": {"for electrons": 0.18, "for holes": 0.97}}}, "at_a_lower_density_in_r2SCAN": {"dopant_density_in_1e14_per_cm2": 0.65, "segregation_energy_eV": {"from the interior of Si": -2.56, "from the interior of Er₃Si₅": -0.63}, "electron_barrier_shift_eV": 0.0, "neighbours_at_the_interface": "3 Er at 2.16 to 2.17 Å"}, "sites": [{"relaxed_in": "r2SCAN", "place": "the interior of Si", "sort": "as an interstitial", "height_over_the_boundary_A": -14.1, "neighbours": "2 Si at 1.61 Å", "counts_as_the_interface": false, "energy_eV": {"r2SCAN": 2.54, "HSE06": 2.67}}, {"relaxed_in": "r2SCAN", "place": "the interior of Si", "sort": "as an interstitial", "height_over_the_boundary_A": -12.5, "neighbours": "2 Si at 1.62 Å", "counts_as_the_interface": false, "energy_eV": {"r2SCAN": 2.54}}, {"relaxed_in": "r2SCAN", "place": "the interface", "sort": "as an interstitial", "height_over_the_boundary_A": -2.4, "neighbours": "1 Si at 1.61 Å", "counts_as_the_interface": true, "energy_eV": {"r2SCAN": 1.92}, "electron_barrier_shift_eV": {"r2SCAN": 0.2}}, {"relaxed_in": "r2SCAN", "place": "the interface", "sort": "as an interstitial", "height_over_the_boundary_A": 0.3, "neighbours": "1 Si at 1.61 Å and 3 Er at 2.33 to 2.40 Å", "counts_as_the_interface": true, "energy_eV": {"r2SCAN": 1.36}, "electron_barrier_shift_eV": {"r2SCAN": -0.06}}, {"relaxed_in": "r2SCAN", "place": "the interface", "sort": "as an interstitial", "height_over_the_boundary_A": 0.5, "neighbours": "3 Er at 2.17 to 2.18 Å", "counts_as_the_interface": true, "energy_eV": {"r2SCAN": 0.79}, "electron_barrier_shift_eV": {"r2SCAN": 0.01}}, {"relaxed_in": "r2SCAN", "place": "the interface", "sort": "as an interstitial", "height_over_the_boundary_A": 0.8, "neighbours": "3 Er at 2.16 Å", "counts_as_the_interface": true, "energy_eV": {"r2SCAN": 0.0, "HSE06": 0.0}, "electron_barrier_shift_eV": {"r2SCAN": -0.01, "HSE06": 0.0}}, {"relaxed_in": "r2SCAN", "place": "the interior of Er₃Si₅", "sort": "as an interstitial", "height_over_the_boundary_A": 9.0, "neighbours": "3 Er at 2.17 Å", "counts_as_the_interface": false, "energy_eV": {"r2SCAN": 0.64, "HSE06": 0.68}}], "change_in_an_electrons_potential_energy": {"about": "In r²SCAN, with the dopant on that lowest site: the median over the other atoms in slices of 4 Å, against the deep atoms of Si.", "height_over_the_boundary_A": [-30, -27, -23, -18, -14, -10, -6, -1, 2, 6, 10, 14], "eV": [0.0, 0.0, 0.0, 0.0, 0.0, 0.0, 0.0, 0.02, 0.01, 0.02, 0.01, 0.01]}, "structures": {"about": "Cartesian positions in Å, both relaxed in r²SCAN. The doped one has the lowest site at the interface, and began from PET-MAD's relaxed structure. Atoms count from 1.", "cell": [[0.0, 6.6678, 0.0], [-11.5489, 0.0, 0.0], [0.0, 0.0, 59.832]], "boundary_z": 38.17, "held_atoms": [1, 2, 8, 9, 15, 16, 22, 23, 29, 30, 36, 37, 43, 44, 45, 46, 47, 48, 162, 163, 164, 165, 166, 167, 168, 169, 183, 184, 185, 186, 187, 188, 189, 190], "clean": ["Si -1.924 3.334 7.995", "Si 0.001 4.446 8.755", "Si 0.000 4.446 11.109", "Si -9.624 5.557 11.896", "Si -9.624 5.557 14.252", "Si -7.699 0.000 15.038", "Si -7.699 0.000 17.395", "Si -3.849 0.000 7.995", "Si -1.924 1.112 8.755", "Si -1.924 1.112 11.109", "Si 0.000 2.223 11.896", "Si 0.000 2.223 14.252", "Si -9.624 3.334 15.038", "Si -9.624 3.333 17.395", "Si -9.623 3.334 7.995", "Si -7.699 4.446 8.755", "Si -7.699 4.446 11.109", "Si -5.774 5.557 11.896", "Si -5.774 5.557 14.252", "Si -3.849 0.000 15.038", "Si -3.849 0.000 17.395", "Si 0.001 0.000 7.995", "Si -9.623 1.112 8.755", "Si -9.624 1.112 11.109", "Si -7.699 2.223 11.896", "Si -7.699 2.223 14.252", "Si -5.774 3.334 15.038", "Si -5.774 3.333 17.395", "Si -5.774 3.334 7.995", "Si -3.849 4.446 8.755", "Si -3.849 4.446 11.109", "Si -1.924 5.557 11.896", "Si -1.924 5.557 14.252", "Si 0.000 0.000 15.038", "Si 0.000 0.000 17.395", "Si -7.699 0.000 7.995", "Si -5.774 1.112 8.755", "Si -5.774 1.112 11.109", "Si -3.849 2.223 11.896", "Si -3.849 2.223 14.252", "Si -1.925 3.334 15.038", "Si -1.925 3.333 17.395", "H -1.925 3.335 6.500", "H -3.849 0.000 6.500", "H -9.623 3.334 6.500", "H 0.000 0.001 6.500", "H -5.774 3.334 6.500", "H -7.699 0.000 6.500", "Si -5.774 1.110 18.181", "Si -5.774 1.111 20.538", "Si -3.850 2.221 21.324", "Si -3.850 2.221 23.681", "Si -1.925 3.332 24.467", "Si -1.925 3.333 26.825", "Si 0.000 4.443 27.610", "Si 0.000 4.443 29.968", "Si -9.625 5.554 30.754", "Si -7.699 4.444 18.181", "Si -7.699 4.444 20.538", "Si -5.774 5.555 21.324", "Si -5.775 5.555 23.681", "Si -3.850 -0.002 24.467", "Si -3.850 -0.002 26.825", "Si -1.925 1.110 27.611", "Si -1.925 1.110 29.968", "Si 0.000 2.220 30.754", "Si -1.925 1.111 18.181", "Si -1.925 1.111 20.538", "Si 0.000 2.221 21.324", "Si 0.000 2.221 23.682", "Si -9.624 3.332 24.467", "Si -9.624 3.332 26.825", "Si -7.700 4.444 27.610", "Si -7.700 4.444 29.968", "Si -5.775 5.554 30.754", "Si -3.850 4.444 18.181", "Si -3.850 4.444 20.538", "Si -1.925 5.555 21.324", "Si -1.925 5.555 23.681", "Si 0.000 -0.002 24.467", "Si 0.000 -0.002 26.825", "Si -9.624 1.109 27.611", "Si -9.624 1.109 29.968", "Si -7.700 2.221 30.752", "Si -9.624 1.110 18.181", "Si -9.624 1.111 20.538", "Si -7.699 2.221 21.324", "Si -7.699 2.221 23.681", "Si -5.775 3.332 24.467", "Si -5.775 3.332 26.825", "Si -3.850 4.443 27.610", "Si -3.850 4.443 29.968", "Si -1.925 5.554 30.752", "Si 0.000 4.444 18.181", "Si 0.000 4.444 20.538", "Si -9.624 5.555 21.324", "Si -9.624 5.555 23.682", "Si -7.699 -0.001 24.467", "Si -7.699 -0.001 26.825", "Si -5.775 1.109 27.611", "Si -5.775 1.109 29.968", "Si -3.850 2.220 30.754", "Si -9.625 5.554 33.113", "Si -7.700 -0.002 33.888", "Si -7.700 0.003 36.228", "Si -5.781 1.114 37.136", "Si 0.000 2.220 33.113", "Si -9.624 3.330 33.888", "Si -9.623 3.334 36.231", "Si -7.700 4.441 37.131", "Si -5.775 5.554 33.113", "Si -3.849 6.664 33.888", "Si -3.849 6.668 36.231", "Si -1.926 1.107 37.131", "Si -7.700 2.220 33.110", "Si -5.776 3.330 33.888", "Si -5.777 3.334 36.231", "Si -3.844 4.448 37.136", "Si -1.925 5.554 33.110", "Si -0.002 6.664 33.888", "Si -0.002 6.668 36.231", "Si -9.619 1.114 37.136", "Si -3.850 2.220 33.113", "Si -1.925 3.332 33.888", "Si -1.926 3.336 36.228", "Si -0.007 4.448 37.136", "Er -11.511 0.023 39.209", "Er -3.890 0.024 39.209", "Er -1.926 3.289 39.208", "Si -9.347 1.273 41.216", "Si -6.054 1.273 41.216", "Si -1.926 0.789 41.214", "Si -3.851 2.220 41.129", "Si -0.001 2.220 41.129", "Er -11.434 0.065 43.206", "Er -3.966 0.065 43.206", "Er -1.926 3.200 43.209", "Er -5.736 3.358 39.209", "Er -9.664 3.357 39.209", "Er -7.700 6.623 39.208", "Si -3.572 4.607 41.216", "Si -0.280 4.607 41.216", "Si -7.700 4.123 41.214", "Si -9.625 5.554 41.129", "Si -5.775 5.554 41.129", "Er -5.660 3.399 43.206", "Er -9.741 3.399 43.206", "Er -7.700 6.534 43.209", "Si -9.352 1.268 45.236", "Si -6.048 1.268 45.236", "Si -1.926 0.802 45.242", "Si -3.853 2.220 45.224", "Si 0.001 2.220 45.224", "Er -11.441 0.059 47.251", "Er -3.960 0.059 47.251", "Er -1.926 3.209 47.247", "Si -9.345 1.273 49.281", "Si -6.056 1.273 49.281", "Si -1.926 0.784 49.284", "Si -3.853 2.217 49.299", "Si 0.000 2.217 49.299", "Er -11.448 0.056 51.309", "Er -3.954 0.056 51.309", "Er -1.926 3.212 51.309", "Si -9.344 1.270 53.332", "Si -6.057 1.270 53.332", "Si -1.926 0.783 53.332", "Si -3.851 2.219 53.332", "Si -0.002 2.219 53.332", "Si -3.578 4.602 45.236", "Si -0.274 4.602 45.236", "Si -7.701 4.136 45.242", "Si -9.627 5.554 45.224", "Si -5.773 5.553 45.224", "Er -5.667 3.393 47.251", "Er -9.734 3.393 47.251", "Er -7.701 6.543 47.247", "Si -3.571 4.607 49.281", "Si -0.282 4.607 49.281", "Si -7.701 4.118 49.284", "Si -9.627 5.551 49.299", "Si -5.774 5.551 49.299", "Er -5.673 3.390 51.309", "Er -9.728 3.390 51.309", "Er -7.701 6.546 51.309", "Si -3.570 4.604 53.332", "Si -0.283 4.604 53.332", "Si -7.701 4.117 53.332", "Si -9.626 5.553 53.332", "Si -5.776 5.553 53.332"], "doped": ["Si -1.924 3.334 7.951", "Si 0.001 4.446 8.711", "Si 0.000 4.446 11.066", "Si -9.624 5.557 11.853", "Si -9.624 5.557 14.210", "Si -7.699 0.000 14.996", "Si -7.699 0.000 17.354", "Si -3.849 0.000 7.951", "Si -1.924 1.112 8.711", "Si -1.924 1.112 11.066", "Si 0.000 2.223 11.853", "Si 0.000 2.223 14.210", "Si -9.624 3.334 14.996", "Si -9.624 3.334 17.354", "Si -9.623 3.334 7.951", "Si -7.699 4.446 8.711", "Si -7.699 4.446 11.066", "Si -5.774 5.557 11.853", "Si -5.774 5.557 14.210", "Si -3.850 0.000 14.996", "Si -3.850 0.000 17.353", "Si 0.001 0.000 7.951", "Si -9.623 1.112 8.711", "Si -9.624 1.112 11.066", "Si -7.699 2.223 11.853", "Si -7.699 2.223 14.210", "Si -5.774 3.334 14.996", "Si -5.775 3.334 17.354", "Si -5.774 3.334 7.951", "Si -3.849 4.446 8.711", "Si -3.849 4.446 11.066", "Si -1.925 5.557 11.853", "Si -1.925 5.557 14.210", "Si 0.000 0.000 14.996", "Si 0.000 0.000 17.353", "Si -7.699 0.000 7.951", "Si -5.774 1.112 8.711", "Si -5.774 1.112 11.066", "Si -3.849 2.223 11.853", "Si -3.850 2.223 14.210", "Si -1.925 3.334 14.996", "Si -1.925 3.334 17.354", "H -1.924 3.335 6.456", "H -3.849 0.000 6.456", "H -9.623 3.334 6.456", "H 0.000 0.001 6.456", "H -5.774 3.334 6.456", "H -7.699 0.000 6.456", "Si -5.774 1.111 18.140", "Si -5.775 1.111 20.497", "Si -3.850 2.222 21.284", "Si -3.850 2.221 23.642", "Si -1.925 3.332 24.428", "Si -1.925 3.332 26.786", "Si 0.000 4.442 27.572", "Si 0.000 4.441 29.930", "Si -9.625 5.554 30.717", "Si -7.699 4.445 18.140", "Si -7.700 4.445 20.498", "Si -5.775 5.556 21.284", "Si -5.775 5.556 23.642", "Si -3.850 -0.002 24.429", "Si -3.850 -0.002 26.787", "Si -1.925 1.110 27.574", "Si -1.926 1.110 29.933", "Si -0.001 2.220 30.723", "Si -1.925 1.111 18.140", "Si -1.925 1.111 20.497", "Si 0.000 2.221 21.284", "Si -0.001 2.221 23.642", "Si -9.624 3.332 24.428", "Si -9.624 3.332 26.785", "Si -7.700 4.445 27.571", "Si -7.700 4.445 29.928", "Si -5.775 5.554 30.717", "Si -3.850 4.445 18.140", "Si -3.850 4.445 20.498", "Si -1.925 5.555 21.284", "Si -1.925 5.555 23.642", "Si -0.001 -0.002 24.429", "Si -0.001 -0.002 26.787", "Si -9.626 1.110 27.573", "Si -9.626 1.110 29.931", "Si -7.700 2.222 30.710", "Si -9.624 1.111 18.140", "Si -9.624 1.111 20.497", "Si -7.700 2.222 21.283", "Si -7.700 2.222 23.641", "Si -5.775 3.332 24.428", "Si -5.775 3.332 26.785", "Si -3.851 4.442 27.572", "Si -3.851 4.441 29.930", "Si -1.926 5.552 30.710", "Si 0.000 4.445 18.140", "Si 0.000 4.445 20.498", "Si -9.624 5.556 21.284", "Si -9.625 5.556 23.642", "Si -7.700 -0.001 24.429", "Si -7.700 0.000 26.787", "Si -5.774 1.110 27.573", "Si -5.774 1.110 29.931", "Si -3.850 2.220 30.723", "Si -9.624 5.554 33.076", "Si -7.700 0.006 33.846", "Si -7.701 0.018 36.188", "Si -5.754 1.103 37.081", "Si -0.001 2.219 33.085", "Si -9.620 3.331 33.855", "Si -9.619 3.340 36.200", "Si -7.701 4.486 37.096", "Si -5.776 5.554 33.076", "Si -3.846 6.658 33.852", "Si -3.842 6.650 36.194", "Si -1.926 1.103 37.100", "Si -7.700 2.224 33.066", "Si -5.781 3.331 33.856", "Si -5.782 3.340 36.200", "Si -3.862 4.435 37.127", "Si -1.926 5.550 33.067", "Si -0.006 6.658 33.851", "Si -0.011 6.651 36.194", "Si -9.647 1.104 37.081", "Si -3.851 2.219 33.085", "Si -1.926 3.334 33.862", "Si -1.926 3.335 36.206", "Si 0.009 4.435 37.126", "Er -11.511 0.029 39.190", "Er -3.890 0.028 39.190", "Er -1.926 3.281 39.178", "Si -9.426 1.228 41.246", "Si -5.975 1.226 41.246", "Si -1.926 0.776 41.196", "Si -3.828 2.241 41.113", "Si -0.024 2.242 41.113", "Er -11.445 0.062 43.204", "Er -3.956 0.061 43.204", "Er -1.926 3.196 43.215", "Er -5.841 3.290 39.191", "Er -9.561 3.292 39.191", "Er -7.701 6.731 39.197", "Si -3.521 4.629 41.206", "Si -0.332 4.631 41.206", "Si -7.701 4.192 41.254", "Si -9.660 5.531 41.098", "Si -5.743 5.528 41.098", "Er -5.656 3.396 43.205", "Er -9.746 3.398 43.204", "Er -7.701 6.540 43.202", "Si -9.361 1.269 45.228", "Si -6.040 1.267 45.228", "Si -1.926 0.800 45.242", "Si -3.850 2.219 45.223", "Si -0.002 2.220 45.223", "Er -11.439 0.058 47.245", "Er -3.962 0.057 47.245", "Er -1.926 3.211 47.243", "Si -9.342 1.274 49.278", "Si -6.059 1.274 49.278", "Si -1.926 0.784 49.283", "Si -3.854 2.217 49.297", "Si 0.001 2.217 49.297", "Er -11.448 0.056 51.309", "Er -3.954 0.056 51.309", "Er -1.926 3.212 51.309", "Si -9.344 1.270 53.332", "Si -6.057 1.270 53.332", "Si -1.926 0.783 53.332", "Si -3.851 2.219 53.332", "Si -0.001 2.219 53.332", "Si -3.574 4.598 45.231", "Si -0.280 4.599 45.231", "Si -7.701 4.130 45.234", "Si -9.628 5.551 45.209", "Si -5.774 5.550 45.209", "Er -5.669 3.392 47.246", "Er -9.733 3.393 47.246", "Er -7.701 6.543 47.236", "Si -3.571 4.607 49.279", "Si -0.282 4.608 49.279", "Si -7.701 4.112 49.281", "Si -9.626 5.551 49.295", "Si -5.776 5.551 49.295", "Er -5.673 3.390 51.309", "Er -9.728 3.390 51.309", "Er -7.701 6.546 51.309", "Si -3.570 4.604 53.332", "Si -0.283 4.604 53.332", "Si -7.701 4.117 53.332", "Si -9.626 5.553 53.332", "Si -5.776 5.553 53.332", "H -7.702 2.215 38.974"]}, "notes_on_the_results": {"warnings": ["On some of the other sites r²SCAN's Fermi level reaches a band edge, which limits their shifts.", "1 of the proposed sites gave no result in DFT, so a lower one may have been lost."]}, "run_times": ["r²SCAN relaxation in our DFT code, 30 runs (190 to 191 atoms): 162 to 1,104 s each on 16 vCPUs (AMD EPYC).", "search of the dopant's sites with the learned potential PET-MAD (190 atoms): 460 s on 16 vCPUs (Intel Xeon).", "r²SCAN single point in our DFT code, 14 runs (2 to 191 atoms): 3 to 987 s each on 16 vCPUs (AMD EPYC).", "r²SCAN relaxation in our DFT code, with no result as it passed its time limit: 14,404 s on 16 vCPUs (AMD EPYC).", "run in our DFT code that needed a larger machine (191 atoms): 489 s on 32 vCPUs (AMD EPYC).", "r²SCAN single point in our DFT code (191 atoms): 522 s on 60 vCPUs (Intel Xeon).", "r²SCAN single point in our DFT code (191 atoms): 2,248 s on 16 vCPUs (AMD EPYC).", "HSE06 single point in our DFT code, 4 runs (190 to 191 atoms): 1,691 to 2,774 s each on 60 vCPUs (Intel Xeon).", "r²SCAN relaxation in our DFT code, 4 runs (380 to 381 atoms): 324 to 433 s each on 32 vCPUs (AMD EPYC).", "r²SCAN single point in our DFT code, 4 runs (380 to 381 atoms): 301 to 645 s each on 32 vCPUs (AMD EPYC).", "r²SCAN band edges of a bulk crystal in our DFT code, 2 runs (2 atoms): 5 s each on 16 vCPUs (AMD EPYC).", "HSE06 band edges of a bulk crystal in our DFT code (2 atoms): 7 s on 16 vCPUs (AMD EPYC)."]}